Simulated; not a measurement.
{"formula": "ZnGa2S4", "space_group": "P-42m", "property": "self-trapping of a carrier as a small polaron", "of": {"carrier": "electron"}, "method": {"name": "r²SCAN supercell at one k-point, searched from several distortions in PBEsol, with the carrier's self-interaction avoided by taking its energy from an orbital of the distorted, neutral cell and its forces from a run with a twentieth of it, and corrected for the cell's size", "program": "VASP 6.6.1, with our DFT code for the permittivities, and pydefect 0.10.1 for the correction", "known_error": "In 34 cases in oxides and halides, of which only three were free holes, it agreed with measurement on whether a carrier traps itself."}, "notes": ["A starting distortion around a single atom was calculated for Ga, and for no other element.", "The remaining notes are on the crystal's structure and ground state.", "A real form can lie above another if it is made at high pressure or temperature. DFT can also misrank two forms, as r²SCAN puts rutile above anatase, and hcp Co above bcc.", "The gap in r²SCAN is typically 20 to 30% too narrow, by our tests."], "caution": "The crystal's structure or ground state is in some doubt; see the notes after the results.", "values": {"trapping_energy_eV": 0.0}, "structure": {"cell": {"a": 5.191, "c": 5.387}, "sites": [["Zn", "1a", 0, 0, 0], ["Ga", "2f", 0.5, 0, 0.5], ["S", "4n", 0.2621, 0.2621, 0.2453]], "relaxed_in": "r²SCAN", "starting_structure": "a calculated one from the Materials Project"}, "ground_state": {"method": "r²SCAN", "program": "our DFT code", "energy_above_hull_meV_per_atom": 9, "magnetic_order": "none"}, "notes_on_the_results": {"notes": ["The supercell has 56 atoms, and its images lie 10.8 Å apart. In that cell, at one mean-value k-point, away from Γ, VASP relaxed two starting distortions with PBEsol, and then with r²SCAN the lowest that stayed localised and the likeliest that didn't. In r²SCAN, at that k-point, the undistorted cell's lowest empty orbital is 48% on S and 48% on Ga, counting only what lies within spheres about the atoms, which would miss much of it if it is s-like.", "No self-trapped electron was found. Held on a single Ga (one with 4 S neighbours), it costs 0.49 eV more than a free electron at the conduction-band bottom, and is on the verge of spreading out. So the trapping energy is given as 0. A large polaron, wider than the cell, isn't ruled out.", "The remaining notes are on the crystal's structure and ground state.", "The crystal lies 9 meV per atom above another structure of this formula, one from the Materials Project in space group I-4."]}, "run_times": {"this_property": ["Our DFT code, r²SCAN single point (7 atoms, 54 k-points): 8 s on 4 vCPUs (Intel Xeon).", "Our DFT code, r²SCAN DFPT Γ-point phonons, permittivity and Born charges with their ground state (7 atoms, 96 k-points, further k-points of its own for the field's response): 44 s on 4 vCPUs (AMD EPYC 9R45).", "pydefect, finite-size charge corrections, 3 runs: 2 to 3 s each on 4 vCPUs (Intel Xeon), summing to 7 s."]}}